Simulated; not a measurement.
{"formula": "Na2PuZr2Se6", "space_group": "C2/m", "property": "Bader charges", "method": {"name": "r²SCAN+rVV10, with Bader's analysis of the density", "program": "our DFT code", "known_error": "In our tests on over 100 crystals, our DFT code's and VASP's mean charges of an element differed by 0.01 e in the median, and by about 0.3 e at most, in perchlorates, where our DFT code's match a calculation with all the electrons."}, "notes": ["A Bader charge is not an oxidation state: in a salt it's usually smaller, and in an alloy it also counts how the atoms share the space.", "Our own script averages the atoms' charges, and gives any maximum of the density on a bond between two like atoms of a non-metal or metalloid to those atoms.", "Electrons between the atoms, as in an electride, count as an atom's unless the density has a maximum there.", "The values leave out spin–orbit coupling.", "The remaining notes are on the crystal's structure and ground state.", "A partly filled 5f shell has several states in r²SCAN, and a calculation can end in one that is up to 0.1 eV per atom above the lowest, with another gap and another ranking of the magnetic orders. In our tests, r²SCAN's volumes for metals with moments on plutonium ran from 6% too small to 10% too large.", "The ground state's moments on plutonium are the spins alone, without the orbital moments that spin–orbit coupling brings. The real moments on plutonium, and their order, may be quite different, and in many such metals they vanish.", "DFT can miss strong correlation in the 5f bands of plutonium, so the real states at the Fermi level may be quite different.", "r²SCAN+rVV10 can give a metal moments that are too large, or that the real one lacks, and can choose the wrong order."], "caution": "The crystal's structure or ground state is in some doubt; see the notes after the results.", "structure": {"cell": {"a": 6.787, "b": 11.996, "c": 7.27, "beta": 108.07}, "sites": [["Na", "4g", 0, 0.1602, 0], ["Pu", "2c", 0, 0, 0.5], ["Zr", "4h", 0, 0.3335, 0.5], ["Se", "4i", 0.2807, 0, 0.27], ["Se", "8j", 0.2487, 0.177, 0.7283]], "relaxed_in": "r²SCAN+rVV10", "starting_structure": "a calculated one from the Alexandria database"}, "values": {"mean_charges_e": {"Na": 0.86, "Pu": 1.62, "Zr": 1.98, "Se": -1.22}, "mean_basin_volumes_Å3": {"Na": 9.4, "Pu": 21.1, "Zr": 14.0, "Se": 35.4}}, "ground_state": {"method": "r²SCAN+rVV10", "program": "our DFT code", "energy_above_hull_meV_per_atom": 31, "magnetic_order": "antiferromagnetic", "kind_of_order_is_decided_in_this_method": false}, "notes_on_the_results": {"notes": ["The remaining notes are on the crystal's structure and ground state.", "The magnetic order is undecided, since the lowest states are too close to rank with confidence."]}, "run_times": {"this_property": ["Our DFT code, r²SCAN+rVV10 single point with Bader charges (22 atoms, 180 k-points, spin-polarised): 3.3 min on 16 vCPUs (AMD EPYC)."]}}